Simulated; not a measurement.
{"formula": "YMgB", "space_group": "Cmcm", "property": "orbital make-up of the electronic states", "method": {"name": "r²SCAN, with Löwdin's projections of the states", "program": "our DFT code", "known_error": "In our tests on 61 crystals, our DFT code and VASP agreed within 0.05 eV on a centre and 1 point on a share nine times in ten, but another choice of orbitals often changes a share by 10 to 60% of itself, and typically moves a centre by 0.1 eV, or by 0.3 for an early metal's d and 0.7 for a metal's p."}, "notes": ["Our DFT code projects the states on free atoms' orbitals, made orthogonal by Löwdin's method, and our own script averages over energy, so counts and shares are approximate.", "A shell's centre is the mean energy of the middle 80% of its filled states, over all its element's atoms, and its marks are the means around their 10% and 90% points. Its count includes its share of the bonds, so a formally empty shell has one too.", "Energies are from the Fermi level, and states are counted down to −17 eV. A shell may have gaps between its marks, so its centre is a mean and needn't be a level. Weight in a distant band can pull a mark far out, and the centre too.", "Densities of states are of both spins, and are converged to about 5%, except beside narrow peaks and in dips. Those at the Fermi level are averaged over about 0.1 eV, so beside a steep edge they take in its tail.", "The rest of the states lies in shells that aren't named, such as most elements' outer s, or in no orbital, as between the atoms. Most metals' empty p shells aren't projected on, so their neighbours' counts and shares take in part of that weight.", "The d shell of Y is wide enough to take in part of the neighbours' states, so its weight in the filled states and at the Fermi level can be too high."], "structure": {"cell": {"a": 3.581, "b": 20.126, "c": 3.222}, "sites": [["Y", "4c", 0, 0.0801, 0.25], ["Mg", "4c", 0, 0.2968, 0.25], ["B", "4c", 0, 0.4849, 0.25]], "relaxed_in": "r²SCAN", "starting_structure": "a calculated one from the Alexandria database"}, "values": {"filled_shells": {"Y 4d": {"electrons_per_atom": 2.2, "centre_eV": -1.9, "lower_mark_eV": -6.1, "upper_mark_eV": -0.3}, "B 2p": {"electrons_per_atom": 2.5, "centre_eV": -3.34, "lower_mark_eV": -7.4, "upper_mark_eV": -0.9}}, "states_at_the_fermi_level_per_eV_per_atom": 0.51, "mean_states_per_eV_per_atom_in_ranges_from_the_fermi_level": {"−1.5 to 0 eV": 0.47, "−0.3 to 0 eV": 0.53, "0 to 0.3 eV": 0.52, "0 to 1.5 eV": 0.46}, "shares_at_the_fermi_level_percent": {"Y 4d": 57, "B 2p": 17, "the rest": 25}, "states_at_the_fermi_level_per_eV_per_atom_of_its_element": {"Y 4d": 0.88, "B 2p": 0.27}}, "ground_state": {"method": "r²SCAN", "program": "our DFT code", "energy_above_hull_meV_per_atom": 34, "magnetic_order": "none"}, "notes_on_the_results": {"notes": ["Within 1.5 eV of the Fermi level the density of states, per eV and atom and averaged over about 0.1 eV, is highest (0.61) at −0.35 eV. Within 1.5 eV of the Fermi level it is lowest (0.34) at the lower end of that range."]}, "run_times": {"this_property": ["Our DFT code, r²SCAN single point with density of states (6 atoms, 1,100 k-points, 7,220-point k-mesh for the density of states): 25 s on 16 vCPUs (AMD EPYC)."]}}